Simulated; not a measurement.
{"formula": "Ca5(O2)(PO4)3", "space_group": "P6_3/m", "property": "magnetic ground state among collinear orders", "method": {"name": "r²SCAN", "program": "dft", "known_error": "On oxides and halides that come out as metals without a U in our tests, it told rightly whether a magnet has a net moment or is an antiferromagnet in 25 of 44, and gave moments to 32 of 38 that have no magnetic order. Its competing phases and elements may have used any of our builds. Put on one zero, their energies agreed within 0.13 meV per atom in nine of ten, but about one magnetic run in fifty ended in another state."}, "notes": ["The moments are spins alone, and a site's is that within a sphere whose radius is about 0.4 of its atom's shortest bond.", "A label such as O1 counts that element's sites, in the structure's order.", "r²SCAN can give a metal moments that are too large, or that the real one lacks, and can choose the wrong order."], "caution": "Some of these results are doubtful; see the notes after them.", "structure": {"cell": {"a": 9.424, "c": 6.892}, "sites": [["Ca", "4f", "1/3", "2/3", 0.0014], ["Ca", "6h", 0.0026, 0.2501, 0.25], ["P", "6h", 0.4018, 0.3706, 0.25], ["O", "4e", 0, 0, 0.095], ["O", "6h", 0.1554, 0.6691, 0.25], ["O", "6h", 0.5321, 0.1236, 0.25], ["O", "12i", 0.0871, 0.3465, 0.5695]], "relaxed_in": "r²SCAN", "starting_structure": "a guess, made by putting other elements into another crystal's structure, and relaxing or resizing it with learned potentials"}, "values": {"magnetic_order": "ferromagnetic", "kind_of_order_is_decided_in_this_method": false, "net_moment_μB_per_formula_unit": 1.0, "magnetisation_T": 0.044, "site_moments_μB": {"O1": 0.32}, "spin_polarisation_at_fermi_level_percent": -100, "whole_band_gap_of_the_insulating_spin_eV": 5.86, "list_of_orders": [{"order": "spins opposed in none of the O1–O1 pairs at 2.14 Å and 2/3 at 9.42 Å", "energy_meV_per_magnetic_atom": 0.0}, {"order": "parallel spins", "energy_meV_per_magnetic_atom": 0}, {"order": "spins opposed in half of the O1–O1 pairs at 2.14 Å and 2/3 at 9.42 Å", "energy_meV_per_magnetic_atom": 14.0}, {"order": "spins opposed in all of the O1–O1 pairs at 2.14 Å and 2/3 at 9.42 Å", "energy_meV_per_magnetic_atom": 78}]}, "ground_state": {"method": "r²SCAN", "program": "dft", "energy_above_hull_meV_per_atom": 4}, "notes_on_the_results": {"notes": ["By their coarse meshes of k-points, the list's energies can be several meV off.", "The polarisation is averaged over about 0.1 eV, and is negative since it favours the minority spin.", "The magnetic order is undecided, since the lowest states are too close to rank with confidence. One of them has opposed spins and no net moment, and the values are for another.", "No state is clearly lower than this one, of those found from seven collinear starts. The list's distances and energies, per magnetic atom, are from rougher runs with fewer k-points, on the structure relaxed from parallel spins. With the full k-points, and relaxed only where that promised a gain, the best other state lies 0.2 meV per magnetic atom lower. That is so slight that parallel spins are shown by convention. The list leaves out further states, from +104 up. The atoms that count as magnetic here are 1/7 of the O.", "It is a half-metal, with its gap in the majority spin. The crystal's O₂ or O₃ groups have unpaired electrons, which r²SCAN spreads into a band. The superoxides of K, Rb and Cs are really insulators (Kováčik et al., 2012, arXiv:1206.1423), and this crystal may well be one too."]}}